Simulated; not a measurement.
{"formula": "LiLaCl4", "space_group": "I4_1/a", "property": "electric field gradients and quadrupole couplings", "method": {"name": "r²SCAN+rVV10", "program": "dft", "known_error": "In our tests on 74 crystals, 83 quadrupole couplings of various elements lay typically 10% from the measured ones, and within 25% four times in five, though small ones can be far off."}, "notes": ["The gradients are for atoms at rest. Vzz is the tensor's principal value of largest size. A coupling is the size of eQVzz/h, for the isotope's tabulated quadrupole moment Q (Stone, IAEA, INDC(NDS)-0833, 2021).", "The remaining notes are on the crystal's structure and ground state.", "The gap of a halide in r²SCAN+rVV10 is typically 25 to 35% too narrow, by our tests."], "structure": {"origin_choice": 2, "cell": {"a": 6.552, "c": 13.622}, "sites": [["Li", "4a", 0, 0.25, 0.125], ["La", "4b", 0, 0.25, 0.625], ["Cl", "16f", 0.1658, 0.0231, 0.7931]], "relaxed_in": "r²SCAN+rVV10", "starting_structure": "a calculated one, made by putting other elements into a structure from the Materials Project or the Crystallography Open Database and relaxing it with the learned potential PET-OMat"}, "values": {"sites": {"Li": {"Vzz_1e21_V_per_m2": 0.068, "asymmetry": 0.0, "isotope": "7Li", "quadrupole_coupling_size_MHz": 0.066, "highest_NQR_line_MHz": 0.033}, "La": {"Vzz_1e21_V_per_m2": -2.46, "asymmetry": 0.0, "isotope": "139La", "quadrupole_coupling_size_MHz": 12.3, "highest_NQR_line_MHz": 2.63}, "Cl": {"Vzz_1e21_V_per_m2": -5.12, "asymmetry": 0.17, "Vzz_axis": "at 77° to its shortest bond (to Li)", "isotope": "35Cl", "quadrupole_coupling_size_MHz": 10.1, "highest_NQR_line_MHz": 5.08}}}, "ground_state": {"method": "r²SCAN+rVV10", "program": "dft", "energy_above_hull_meV_per_atom": 23, "magnetic_order": "none"}, "notes_on_the_results": {"notes": ["By Löwdin's projections, Cl's p orbital along the axis of Vzz holds 1.91 electrons, and the two across it 1.81 each on average. These counts move charge from anions to cations, so they compare only between sites with like neighbours, and to about 0.03 electron. In our tests an imbalance of under 0.2 electron followed the gradient poorly."]}, "run_times": {"this_property": ["r²SCAN+rVV10 single point with electric field gradients (12 atoms, 128 k-points): 15 s on 4 vCPUs (Intel Xeon).", "r²SCAN+rVV10 single point (12 atoms, 128 k-points): 14 s on 4 vCPUs (AMD EPYC).", "Together these used 1.9 vCPU-minutes."]}}